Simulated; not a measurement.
{"formula": "HfRuIrGa", "space_group": "F-43m", "property": "surface energy and work function", "of": {"face": "(1 0 0)", "terminations": ["RuIr, with HfGa at 1.56 Å beneath it as cut", "HfGa, with RuIr at 1.56 Å beneath it as cut"]}, "method": {"name": "r²SCAN on a slab", "program": "dft", "known_error": "In our r²SCAN tests, work functions were 0.2 eV too low on average and up to 0.7 (37 faces of 16 crystals), and five elements' mean surface energies within 21% of measurement; compounds' are untested."}, "notes": ["The surface stress is rough: in our test on one face of a metal, it went from 0.8 to 1.9 N/m with the mesh and the thickness.", "The cut breaks 10.2 Hf–Ga (3.13 Å), 10.2 Hf–Ir (2.71 Å), 10.2 Hf–Ru (2.71 Å), 10.2 Ir–Ga (2.71 Å), 10.2 Ru–Ga (2.71 Å) and 10.2 Ru–Ir (3.13 Å) bonds per nm², for the two new faces together.", "The slab's two sides differ, so its energy and stress are their means, and any pair of numbers is in the order of the terminations.", "The slab is bare and stoichiometric. A learned potential (PET-OMat) chose its cut and starting positions, from which r²SCAN relaxed it, with its middle held. A reconstruction may have been missed, and no other thickness was tried.", "The values leave out spin–orbit coupling."], "values": {"mean_surface_energy_J_per_m2": 2.9, "work_function_eV": [4.24, 3.8], "mean_tensile_surface_stress_averaged_over_directions_N_per_m": 3.8, "outer_atoms_move_out_from_slab_middle_A": [{"Ru": -0.19, "Ir": -0.22}, {"Hf": 0.03, "Ga": 0.06}]}, "structure": {"cell": {"a": 6.254}, "sites": [["Hf", "4a", 0, 0, 0], ["Ru", "4c", 0.25, 0.25, 0.25], ["Ir", "4d", 0.75, 0.75, 0.75], ["Ga", "4b", 0.5, 0.5, 0.5]], "relaxed_in": "r²SCAN", "starting_structure": "a calculated one from the Open Quantum Materials Database", "slab": {"atoms": 20, "thickness_A": 15.6, "surface_cell": {"a": 4.42, "b": 4.42, "gamma": 90.0}}}, "ground_state": {"method": "r²SCAN", "program": "dft", "energy_above_hull_meV_per_atom": 0, "magnetic_order": "none"}, "notes_on_the_results": {"notes": ["Another cut of this face gives 2.69 J/m²."]}, "run_times": {"this_property": ["The learned potential PET-OMat, first guess at the structure, which DFT may not use (4 atoms): 12 s on 4 vCPUs (AMD EPYC).", "The learned potential PET-OMat, screening and relaxations of candidate slabs, 3 runs (at most 112 atoms): from 27 s (1 face) to 94 s (8 faces) on 16 vCPUs (AMD EPYC), summing to 2.6 min.", "r²SCAN relaxation in a fixed cell, 5 runs (cell with vacuum): from 22 s (16 atoms, 81 k-points, 5 steps) to 89 s (40 atoms, 36 k-points, 6 steps) on 16 vCPUs (AMD EPYC), summing to 4.8 min.", "r²SCAN single point, 6 runs: from 17 s (16 atoms, 169 k-points, cell with vacuum) to 88 s (40 atoms, 81 k-points, cell with vacuum) on 16 vCPUs (AMD EPYC), summing to 5.5 min.", "r²SCAN single point, 4 runs: from 49 s (4 atoms, 3,042 k-points) to 1.8 min (4 atoms, 3,510 k-points) on 4 vCPUs (AMD EPYC), summing to 5.0 min.", "Together these used 3.8 vCPU-hours.", "These runs were for 5 cuts of its faces together."]}}